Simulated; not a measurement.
{"formula": "CsMnP", "space_group": "P4/nmm", "property": "magnetocrystalline anisotropy and orbital moments", "method": {"name": "r²SCAN with spin–orbit coupling, in the projected form, by second variation, without the spins' canting", "program": "dft", "known_error": "On insulators with first-row d³ or high-spin d⁵ ions in our tests, it missed the measured anisotropy by up to 0.35 meV per magnetic atom. On eight of those in the DFT code, second variation missed by up to 0.13 meV, which was half of that crystal's measured value, and gave the wrong sign for one with a tiny anisotropy. r²SCAN has no unique form for spins that can tilt. On 60 random magnets with small cells, in the DFT code but with older PAW data and coarser k-meshes, the spin–orbit part in its multicollinear form, which we trust less, differed from the projected form's by a median of 21%, and had the other sign for 6."}, "notes": ["In the calculated order, spins are opposed in all of the Mn–Mn pairs at 2.99 Å and in none at 4.22 Å. The real crystal's pattern can be another.", "The anisotropy is for 0 K, and includes the dipolar energy. We haven't tested the orbital moments against measurements.", "The remaining notes are on the crystal's structure and ground state.", "Without a U, the gap in r²SCAN+rVV10 of a compound with moments on an open d shell can be several times too narrow.", "r²SCAN+rVV10 can choose the wrong magnetic order, or give one to a crystal that really has none."], "caution": "Some of these results are doubtful; see the notes after them.", "structure": {"origin_choice": 2, "cell": {"a": 4.223, "c": 8.854}, "sites": [["Cs", "2c", 0.25, 0.25, 0.3483], ["Mn", "2a", 0.75, 0.25, 0], ["P", "2c", 0.25, 0.25, 0.8519]], "relaxed_in": "r²SCAN+rVV10", "starting_structure": "a calculated one from the Materials Project"}, "values": {"anisotropy_constant_MJ_per_m3": 0.35, "anisotropy_energy_meV_per_magnetic_atom": 0.17, "easy_axis": "c", "direction_is_clear_of_the_known_error": false, "orbital_moments_μB": {"spins along c": {"Mn": 0.007}, "spins along a": {"Mn": 0.006}}}, "measured": ["The measured direction of the moments is along c, at 5 K, by neutron diffraction, on a powder (Schucht et al., Zeitschrift für anorganische und allgemeine Chemie, 1999).", "A measured direction is that of the real order, which may not be the calculated one, and can change with temperature."], "ground_state": {"method": "r²SCAN+rVV10", "program": "dft", "energy_above_hull_meV_per_atom": 0, "magnetic_order": "antiferromagnetic"}, "notes_on_the_results": {"notes": ["Spin–orbit coupling is added to the collinear state by second variation. In r²SCAN the spin moments within atomic spheres are Mn ±3.89 μB. Without spin–orbit coupling, and on a rough k-mesh, the gap is about 0.9 eV.", "The easy axis comes out as c. Spins at right angles to it, along a, cost 0.174 meV per magnetic atom more, so K = 0.354 MJ/m³, to within about 0.001 from the k-points and their smearing. In our tests on insulators semilocal functionals have missed by as much as this K, so which direction is easiest is in some doubt.", "In meV per magnetic atom, the energy along a less that along c is made of +0.108 from spin–orbit coupling in second variation and +0.066 from the dipolar fields between the atoms (without a sample's shape). Half the change in each element's spin–orbit energy is Cs +0.026, Mn +0.070, P +0.010. That splits what two elements cause together equally between them, and would add up to the first part if second order were exact.", "Orbital moments are means over a site's atoms, projected on orthogonalised (Löwdin) atomic orbitals, in second variation, and positive where parallel to the atom's spin.", "The dipolar part is summed over the spin density of the run without spin–orbit coupling. It leaves out each atom's field on itself, taking an atom to be all the points that lie nearest to it. With touching spheres as the atoms, it would be +0.071 meV per magnetic atom, in place of +0.066.", "In its projected form, r²SCAN sees the spin density only along the direction that is being tested, so a tilt of the spins away from that direction has no exchange field. Symmetry lets the spins cant when they lie along some of these directions. The projected form leaves out the energy of that canting, which can exceed the whole anisotropy, and reverse its sign. Second variation in the multicollinear form, which includes canting but can also give an ion a false anisotropy, above all one of spin ½, would make the whole energy along a less that along c +0.178 meV per magnetic atom, in place of +0.174.", "The finest k-mesh has 392 points, with a smearing of 0.05 eV. The directions are compared by their free energies at that smearing. The PAW data and the cutoff, of 528 eV, are the defaults of the DFT code.", "The remaining notes are on the crystal's structure and ground state.", "The crystal's relaxation moved far from the starting structure."]}, "run_times": {"this_property": ["r²SCAN single point (24 atoms, 49 k-points, spin-polarised): 17 s on 8 vCPUs (Intel Xeon).", "NumPy and SciPy, dipolar sum over the spin density: 12 s on 8 vCPUs (Intel Xeon).", "r²SCAN single point with force-theorem magnetic anisotropy, continued from the converged state, 3 runs (24 atoms, 49 k-points, spin-polarised): from 74 s to 5.6 min (392-point k-mesh for the non-self-consistent bands) on 8 vCPUs (Intel Xeon), summing to 11 min.", "Together these used 93 vCPU-minutes."]}}